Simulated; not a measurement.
{"formula": "Ni5Pt", "space_group": "Cmmm", "property": "magnetocrystalline anisotropy and orbital moments", "method": {"name": "r²SCAN with spin–orbit coupling, in the projected form, by second variation, summed by tetrahedra", "program": "dft", "known_error": "On 20 ferromagnetic metals in our tests, given their measured structures and orders, it had the measured easy direction for 16 and the anisotropy constant within a factor of two for 10, but another order can reverse its sign. r²SCAN has no unique form for spins that can tilt. On 60 random magnets with small cells, in the DFT code but with smearing, older PAW data and coarser k-meshes, the spin–orbit part in its multicollinear form, which we trust less, differed from the projected form's by a median of 21%, and had the other sign for 6. In the projected form, second variation came within 10% of self-consistent runs for 56 of the 58 of those that had both."}, "notes": ["The anisotropy field is 2K/M, the magnetic hardness is √(K/μ₀M²), and the bound on the energy product is for a coercivity as large as that field.", "With so heavy an element, second variation can be a third off a self-consistent result.", "The anisotropy is for 0 K, and includes the dipolar energy. We haven't tested the orbital moments against measurements.", "An element's sites are numbered as they come in the structure.", "The remaining notes are on the crystal's structure and ground state.", "r²SCAN can give a metal moments that are too large, or that the real one lacks, and can choose the wrong order."], "structure": {"cell": {"a": 3.586, "b": 10.672, "c": 3.585}, "sites": [["Ni", "2a", 0, 0, 0], ["Ni", "4i", 0, 0.3287, 0], ["Ni", "4j", 0, 0.1712, 0.5], ["Pt", "2c", 0.5, 0, 0.5]], "relaxed_in": "r²SCAN", "starting_structure": "a calculated one from the Alexandria database"}, "values": {"anisotropy_constant_MJ_per_m3": 2.37, "anisotropy_energy_meV_per_magnetic_atom": 0.2, "easy_axis": "b", "hard_axis": "c", "direction_is_clear_of_the_k_point_error": true, "anisotropy_field_T": 7.9, "magnetic_hardness_parameter": 2.3, "bound_on_the_energy_product_kJ_per_m3": 112, "spin_magnetisation_T": 0.75, "orbital_moments_μB": {"spins along b": {"Ni1": 0.008, "Ni2": 0.055, "Ni3": 0.052, "Pt": 0.11}, "spins along a": {"Ni1": 0.046, "Ni2": 0.034, "Ni3": 0.053, "Pt": 0.109}}}, "ground_state": {"method": "r²SCAN", "program": "dft", "energy_above_hull_meV_per_atom": 8, "magnetic_order": "ferromagnetic"}, "notes_on_the_results": {"notes": ["Spin–orbit coupling is added to the collinear state by second variation. In r²SCAN the spin moments within atomic spheres are Ni1 0.84, Ni2 0.91, Ni3 0.88, Pt 0.35 μB. The magnetic atoms are taken to be those of Ni1, Ni2 and Ni3.", "The easiest direction is b. Spins along a cost 0.203 meV per magnetic atom more, and along c, the hardest, 0.221. The barrier between the first two is K = 2.37 MJ/m³, to within about 0.31 from the k-points and how they are summed.", "In meV per magnetic atom, the energy along a less that along b is made of +0.151 from spin–orbit coupling in second variation with smearing, +0.053 from removing the smearing and +0.000 from the dipolar fields between the atoms (without a sample's shape). Half the change in each element's spin–orbit energy is Ni −0.050, Pt +0.132. That splits what two elements cause together equally between them, and would add up to the first part if second order were exact. Here the shares add up to +0.082, which is far from it, so they are at best a rough guide to which element causes the anisotropy.", "Orbital moments are means over a site's atoms, projected on orthogonalised (Löwdin) atomic orbitals, in second variation, and positive where parallel to the atom's spin.", "The dipolar part is summed over the spin density of the run without spin–orbit coupling. It leaves out each atom's field on itself, taking an atom to be all the points that lie nearest to it.", "In its projected form, r²SCAN sees the spin density only along the direction that is being tested, so a tilt of the spins away from that direction has no exchange field.", "The finest k-mesh has 17,496 points. The directions' energies are summed on it by tetrahedra, which have no smearing but converge more slowly with the k-mesh. The density, the spin and orbital moments and the elements' shares have a Gaussian smearing of 0.1 eV. The PAW data and the cutoff, of 627 eV, are the defaults of the DFT code."]}, "run_times": {"this_property": ["r²SCAN single point (6 atoms, 648 k-points, spin-polarised): 60 s on 4 vCPUs (Intel Xeon).", "NumPy and SciPy, dipolar sum over the spin density: 6 s on 4 vCPUs (Intel Xeon).", "r²SCAN single point with force-theorem magnetic anisotropy, continued from the converged state, 2 runs (6 atoms, 648 k-points, spin-polarised): 7.2 min (5,184-point k-mesh for the non-self-consistent bands) and 18 min (17,496-point k-mesh for the non-self-consistent bands) on 4 vCPUs (Intel Xeon).", "Together these used 1.8 vCPU-hours."]}}